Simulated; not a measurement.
{"formula": "HfNiSn", "space_group": "F-43m", "property": "relaxed structure and ground state", "method": {"name": "RPBE", "program": "dft", "in_general": "The crystal is relaxed with density functional theory in a plane-wave PAW code, using RPBE, a GGA functional, with spin. DFT starts from a learned potential's guess (PET-MAD or PET-OMat) where that lies near the starting structure, and from the starting structure too where the guess goes far. A few collinear magnetic orders are tried wherever a moment survives, and the relaxation keeps the starting symmetry unless such an order lowers it. All this is at 0 K, for perfectly ordered crystals, without zero-point energy, spin–orbit coupling, a Hubbard U or long-range dispersion forces."}, "values": {"volume_Å3_per_atom": 19.58, "density_g_per_cm3": 10.06, "formation_energy_eV_per_atom": -0.584, "band_gap_eV": 0.38, "least_direct_gap_eV": 1.16, "magnetic_order": "none"}, "structure": {"cell": {"a": 6.171}, "sites": [["Hf", "4a", 0, 0, 0], ["Ni", "4c", 0.25, 0.25, 0.25], ["Sn", "4b", 0.5, 0.5, 0.5]], "relaxed_in": "RPBE", "starting_structure": "a calculated one from the Materials Project", "before_relaxation": {"space_group": "F-43m", "cell": {"a": 6.069}, "sites": [["Hf", "4a", 0, 0, 0], ["Ni", "4c", 0.25, 0.25, 0.25], ["Sn", "4b", 0.5, 0.5, 0.5]]}}, "notes_on_the_results": {"notes": ["Relaxed HfNiSn: space group F-43m, 3 atoms in the primitive cell, 19.58 Å³ per atom, 10.06 g/cm³", "Neighbours: Hf has 4 Ni at 2.67 Å and 6 Sn at 3.09 Å. Ni has 4 Hf at 2.67 Å and 4 Sn at 2.67 Å. Sn has 4 Ni at 2.67 Å and 6 Hf at 3.09 Å.", "Formation energy: −0.584 eV per atom, from hcp Hf (space group P6_3/mmc), ferromagnetic fcc Ni (space group Fm-3m) and grey Sn (space group Fd-3m).", "Magnetism: no moments survive from a start with parallel spins.", "Band gap (RPBE): 0.38 eV, indirect, from Γ to X. The least direct gap is 1.16 eV, at X."]}, "run_times": {"this_calculation": ["RPBE single point, 3 runs (3 atoms): from 1 s (864 k-points) to 5 s (6×6×6 k-mesh, spin-polarised) on 4 vCPUs (AMD EPYC), summing to 8 s.", "RPBE relaxation (3 atoms, 7×7×7 k-mesh, 5 steps): 4 s on 4 vCPUs (AMD EPYC).", "RPBE single point with band energies, 3 runs (3 atoms, 7×7×7 k-mesh): from 1 s (bands at 12 k-points) to 3 s (bands at 73 k-points) on 4 vCPUs (AMD EPYC), summing to 5 s.", "Together these used 68 vCPU-seconds."]}}